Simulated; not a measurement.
{"formula": "CoPd2Pt", "space_group": "P4mm", "property": "magnetic moments under pressure", "method": {"name": "r²SCAN, from cells of slightly less and more volume with the shape and atoms relaxed, at 0 K", "program": "dft", "known_error": "In our tests of r²SCAN on three strongly magnetic metals, the net moment's fall with pressure was within 12% of the measured one in two of them, but three times too small in YFe₂, and in 29 crystals whose d ln m/d ln V was 1 or more, another meta-GGA found no magnetic order in half, and typically differed by a factor of two in the rest."}, "notes": ["The values leave out spin–orbit coupling.", "The remaining notes are on the crystal's structure and ground state.", "r²SCAN puts the magnetic metals Cr, Fe and Co too low in energy beside many of their compounds, so one that has been made can seem unstable, most of all where that element is among its competing phases.", "r²SCAN can give a metal moments that are too large, or that the real one lacks, and can choose the wrong order."], "structure": {"cell": {"a": 2.713, "c": 7.678}, "sites": [["Co", "1a", 0, 0, 0], ["Pd", "1a", 0, 0, 0.4997], ["Pd", "1b", 0.5, 0.5, 0.2325], ["Pt", "1b", 0.5, 0.5, 0.7695]], "relaxed_in": "r²SCAN", "starting_structure": "a calculated one from the Alexandria database"}, "values": {"log_moment_slope_with_log_volume": -0.13, "hydrostatic_bulk_modulus_GPa": 195}, "ground_state": {"method": "r²SCAN", "program": "dft", "energy_above_hull_meV_per_atom": 5, "magnetic_order": "ferromagnetic"}, "notes_on_the_results": {"notes": ["With 2% less and more volume (steps of 0.02 in ln V), and the shape and atoms relaxed, in the same magnetic order, the pressure changes by +4.21 and −3.60 GPa, which is a bulk modulus of 195 GPa. Each 1% of volume changes a by 0.28% and c by 0.44%.", "The integral of the spin density's size, which is 0.86 μB per atom, changes by +0.01% when squeezed and by −0.52% when stretched, so d ln m/d ln V is −0.13. The net moment changes by −0.002 and −0.005 μB per formula unit."]}, "run_times": {"this_property": ["r²SCAN relaxation in a fixed cell, 5 runs (4 atoms, 3,468 k-points, spin-polarised): from 17 s (1 step) to 33 s (2 steps) on 16 vCPUs (AMD EPYC), summing to 2.2 min."]}}